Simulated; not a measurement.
{"formula": "Zn4P6N12S", "space_group": "I-43m", "property": "point defect", "of": {"defect": "S on Zn's site"}, "method": {"name": "HSE06 supercell at one k-point, with the atoms held where r²SCAN left them after a search in PBEsol, and corrected for its size", "program": "VASP 6.6.1, with our DFT code for the band gap and the permittivities, and pydefect 0.10.1 for the correction"}, "notes": ["VASP then ran HSE06 on six of the defect's structures and on the perfect cell, with the atoms held. Those are the states that were stable in r²SCAN or might become so, and the hybrid hasn't tested any other charge. The valence-band top is the perfect cell's highest level, moved by r²SCAN's step from its k-point to the true top, and the gap of 5.8 eV is HSE06's by our DFT code.", "Only the nearest neighbours are listed, so longer bonds may be left out.", "The remaining notes are on the crystal's structure and ground state.", "The gap in r²SCAN is typically 20 to 30% too narrow, by our tests."], "caution": "Some of these results are doubtful; see the notes after them.", "structure": {"cell": {"a": 8.176}, "sites": [["Zn", "8c", 0.1658, 0.1658, 0.1658], ["P", "12d", 0.25, 0.5, 0], ["N", "24g", 0.1401, 0.1401, 0.41], ["S", "2a", 0, 0, 0]], "relaxed_in": "r²SCAN", "starting_structure": "a calculated one from the Materials Project"}, "values": {"host_band_gap_eV": 5.83, "stable_charges": [3, 2, 1, 0, -1, -2], "transition_levels": [{"charges": "+3/+2", "above_valence_band_eV": 0.07, "below_conduction_band_eV": 5.76}, {"charges": "+2/+1", "above_valence_band_eV": 0.95, "below_conduction_band_eV": 4.88}, {"charges": "+1/0", "above_valence_band_eV": 1.48, "below_conduction_band_eV": 4.35}, {"charges": "0/-1", "above_valence_band_eV": 2.52, "below_conduction_band_eV": 3.31}, {"charges": "-1/-2", "above_valence_band_eV": 2.86, "below_conduction_band_eV": 2.97}]}, "ground_state": {"method": "r²SCAN", "program": "our DFT code", "energy_above_hull_meV_per_atom": 0, "magnetic_order": "none"}, "notes_on_the_results": {"notes": ["Charges from +4 to −2 were calculated, in a supercell of 92 atoms whose images lie 11.6 Å apart. There, at one mean-value k-point, away from Γ, VASP relaxed 27 defect structures with PBEsol, and then, with r²SCAN, the best at each charge that the defect held. A relaxation stops, often at its first step in the second functional, once it is predicted to gain under 4 meV more in the first or 8 meV in the second, and that gain is counted. One that runs out of steps may have up to 50 meV left. The size correction (after Kumagai and Oba) uses a static permittivity of 8.1.", "As the Fermi level rises through the gap, the defect's charge goes from +3 to +2, then +1, then 0, then −1, then −2. (+3/+2) lies 0.07 eV above the valence-band top and 5.76 eV below the conduction-band bottom. (+2/+1) lies 0.95 eV above the valence-band top and 4.88 eV below the conduction-band bottom. (+1/0) lies 1.48 eV above the valence-band top and 4.35 eV below the conduction-band bottom. (0/−1) lies 2.52 eV above the valence-band top and 3.31 eV below the conduction-band bottom. (−1/−2) lies 2.86 eV above the valence-band top and 2.97 eV below the conduction-band bottom.", "Counting from the valence-band top, the study from r²SCAN's energies, in the same gap, has (+3/+2) at 0.11 eV; (+2/+1) at 0.86 eV; (+1/0) at 1.65 eV; (0/−1) at 2.34 eV; (−1/−2) at 2.92 eV.", "At a charge of +3, with one unpaired electron and 80% of the atoms' spin on one S, it has 3 N at 1.74 Å, where Zn had 3 N at 2.02 Å and 1 S at 2.35 Å (of which 1 S is now 3.07 Å away), and lies 0.3 Å off the site. At a charge of +2, it has 3 N at 1.77 to 1.80 Å, where Zn had 3 N at 2.02 Å and 1 S at 2.35 Å (of which 1 S is now 2.99 Å away), and lies 0.3 Å off the site. At a charge of +1, with one unpaired electron and 76% of the atoms' spin on one S and one N, it has 2 N at 1.76 Å, where Zn had 3 N at 2.02 Å and 1 S at 2.35 Å (of which 1 N is now 2.43 Å away and 1 S is now 2.86 Å away), and lies 0.4 Å off the site. At a charge of 0, it has 2 N at 1.81 Å, where Zn had 3 N at 2.02 Å and 1 S at 2.35 Å (of which 1 N is now 2.71 Å away and 1 S is now 2.78 Å away), and lies 0.6 Å off the site. At a charge of −1, with one unpaired electron and 82% of the atoms' spin on two S, it has 1 S at 2.03 Å and 1 N at 2.45 Å, where Zn had 3 N at 2.02 Å and 1 S at 2.35 Å (of which 2 N are now 3.14 Å away), and lies 1.4 Å off the site, and one S atom has moved 0.7 Å away from the defect's site.", "At a charge of +1, HSE06 leaves a force of 0.9 eV/Å, net of any in the perfect cell, on an atom, so that state might gain up to some tenths of an eV by relaxing.", "That near the valence-band top, and at so high a charge, (+3/+2) may not lie in the gap at all, given the error of the correction for the cell's size.", "In the study in r²SCAN, the last hole at a charge of +3 is bound hardly more deeply, if at all, than one that traps itself in the perfect crystal, which gains perhaps 0.22 eV with its self-interaction avoided. So it may belong or pass to the host, and that charge may not be stable. HSE06 often makes so wide a gap too narrow, by a few tenths of an eV or, in the widest, by over 2 eV, so levels may lie further from one edge or both than is given, and one just inside the true gap may be missed."], "on_the_method": {"known_error": "This sort of defect wasn't checked systematically, but donors' levels deeper than 0.1 eV were 0.3 eV from measured ones on average, and anion vacancies' 0.5 eV."}}, "run_times": {"this_property": ["Our DFT code, r²SCAN single point (23 atoms, 32 k-points): 10 s on 4 vCPUs (AMD EPYC).", "Our DFT code, HSE06 single point with band energies (23 atoms, 3×3×3 k-mesh, bands at 4 k-points): 62 s on 16 vCPUs (AMD EPYC).", "Our DFT code, r²SCAN single point with band energies (23 atoms, 4×4×4 k-mesh, bands at 4 k-points): 13 s on 4 vCPUs (AMD EPYC).", "Our DFT code, r²SCAN DFPT Γ-point phonons, permittivity and Born charges with their ground state (23 atoms, 32 k-points, further k-points of its own for the field's response): 43 s on 16 vCPUs (AMD EPYC).", "pydefect, finite-size charge corrections, 31 runs: 2 s each on 4 vCPUs, summing to 62 s.", "Its runs, timed or not, include those on the perfect crystal, and the semilocal search for the defect's structures."]}}